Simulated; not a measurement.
{"formula": "Pb8O3(B2O5)(BO3)2", "space_group": "Aea2", "property": "effective masses", "method": {"name": "r²SCAN without spin–orbit coupling or phonons, as the bare bands' conductivity masses, averaged over each edge's carriers at 300 K", "program": "The DFT code and BoltzTraP2 26.3.1"}, "notes": ["A carrier's mass is the harmonic mean over directions.", "The distance to the next band is the least at one k-point, among the states within 0.1 eV of the edge.", "Spin–orbit coupling on its heavy atoms can change the masses markedly.", "The remaining notes are on the crystal's structure and ground state.", "The gap in r²SCAN is typically 20 to 30% too narrow, by our tests.", "With spin–orbit coupling a gap in r²SCAN is usually too narrow, so it needn't be nearer the real one than the gap without."], "caution": "Some of these results are doubtful; see the notes after them.", "structure": {"cell": {"a": 15.504, "b": 10.908, "c": 10.054}, "sites": [["Pb", "8b", 0.0809, 0.1235, 0], ["Pb", "8b", 0.1178, 0.4528, 0.1994], ["Pb", "8b", 0.124, 0.3038, 0.6953], ["Pb", "8b", 0.1987, 0.1266, 0.3659], ["B", "8b", 0.0093, 0.1129, 0.4587], ["B", "8b", 0.2449, 0.3769, 0.9601], ["O", "4a", 0, 0, 0.3936], ["O", "4a", 0, 0, 0.8788], ["O", "8b", 0.0284, 0.2889, 0.8986], ["O", "8b", 0.0563, 0.12, 0.5729], ["O", "8b", 0.1598, 0.1275, 0.8084], ["O", "8b", 0.2331, 0.4855, 0.0287], ["O", "8b", 0.2389, 0.2685, 0.5265], ["O", "8b", 0.2421, 0.3791, 0.823]], "relaxed_in": "r²SCAN", "starting_structure": "a measured one from the Crystallography Open Database"}, "values": {"electron_mass_mₑ": 0.93, "electron_masses_by_direction_mₑ": {"along c": 0.71, "along a": 0.84, "along b": 1.6}, "electron_density_of_states_mass_mₑ": 0.96, "effective_density_of_conduction_states_at_300_K_per_cm3": 2.4e+19, "conduction_bottom_at": "Γ", "distance_to_the_next_conduction_band_eV": 0.21, "hole_mass_mₑ": 3.9, "hole_masses_by_direction_mₑ": {"along a": 3.3, "along b": 4.0, "along c": 4.5}, "hole_density_of_states_mass_mₑ": 3.7, "effective_density_of_valence_states_at_300_K_per_cm3": 1.8e+20, "valence_top_at": "Γ", "distance_to_the_next_valence_band_eV": 0.0}, "ground_state": {"method": "r²SCAN", "program": "dft", "energy_above_hull_meV_per_atom": 0, "magnetic_order": "none"}, "notes_on_the_results": {"notes": ["The remaining notes are on the crystal's structure and ground state.", "The ground state's band edges weren't searched for again with spin–orbit coupling, so its gap with that may be too wide."], "on_the_method": {"known_error": "We have no test on bands as narrow as its holes', whose masses depend strongly on the functional, and whose real carriers often hop as small polarons."}}, "run_times": {"this_property": ["r²SCAN single point with band energies, 6 runs (52 atoms, 16 k-points): from 20 s (bands at 20 k-points) to 6.7 min (bands at 320 k-points) on 16 vCPUs (AMD EPYC), summing to 14 min.", "BoltzTraP2, band interpolation and Boltzmann transport (52 atoms, 10 bands, 344 irreducible k-points): 8 s on 4 vCPUs (AMD EPYC).", "Together these used 3.7 vCPU-hours."]}}